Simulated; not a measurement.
{"formula": "Ni5GaSe8", "space_group": "F-43m", "property": "magnetocrystalline anisotropy and orbital moments", "method": {"name": "r²SCAN with spin–orbit coupling, by second variation with a local stand-in for r²SCAN's exchange–correlation kernel in the spins' response", "program": "dft", "known_error": "We haven't tested its orbital moments against measurements."}, "notes": ["Orbital moments are means over a site's atoms, within atomic spheres, in second variation, and positive where parallel to the atom's spin.", "The finest k-mesh has 216 points, with 148 empty bands and a smearing of 0.1 eV.", "The remaining notes are on the crystal's structure and ground state.", "Without a U, r²SCAN can turn an insulating sulfide or selenide with moments into a metal, as r²SCAN did GaV₄S₈ in our tests, though most such metals had no gap in HSE06 either.", "r²SCAN can give a metal moments that are too large, or that the real one lacks, and can choose the wrong order."], "structure": {"cell": {"a": 10.176}, "sites": [["Ni", "4a", 0, 0, 0], ["Ni", "16e", 0.6275, 0.6275, 0.6275], ["Ga", "4c", 0.25, 0.25, 0.25], ["Se", "16e", 0.3867, 0.3867, 0.3867], ["Se", "16e", 0.8668, 0.8668, 0.8668]], "relaxed_in": "r²SCAN", "starting_structure": "a calculated one from the Alexandria database"}, "values": {"anisotropy_constant_MJ_per_m3": null, "spin_magnetisation_T": 0.13, "orbital_moments_μB": {"spins along a": {"Ni1": 0.081, "Ni2": 0.05, "Se1": -0.005, "Se2": 0.006}}}, "ground_state": {"method": "r²SCAN", "program": "dft", "energy_above_hull_meV_per_atom": 36, "magnetic_order": "ferrimagnetic"}, "notes_on_the_results": {"notes": ["In the calculated order, spins are parallel out to 3.67 Å, and opposed in all of the Ni1–Ni2 pairs at 4.21 Å. An element's sites are numbered as they come in the structure. The real crystal's pattern can be another.", "Spin–orbit coupling is added to the collinear state by second variation. In r²SCAN the spin moments within atomic spheres are Ni1 −0.83, Ni2 0.90, Ga 0.04, Se1 0.04 μB.", "The crystal and its order are cubic, so to second order in the coupling no direction is favoured. The fourth-order constant that is left isn't calculated. In a metal it is usually some hundredths of a MJ/m³, but can be much more where an atom has a large orbital moment."]}, "run_times": {"this_property": ["r²SCAN single point with force-theorem magnetic anisotropy (14 atoms, 6×6×6 k-mesh, spin-polarised): 65 s on 16 vCPUs (Intel Xeon)."]}}